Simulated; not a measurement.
{"property": "core-level binding energies and their shifts (XPS)", "surface": "bare C54-TiSi₂(001)", "species": "WF6 (tungsten hexafluoride), adsorbed whole. Its W is bonded to 2 Si and 1 Ti of the surface; 3 of its F are each bonded to 1 Ti of the surface.", "structure_from": "r²SCAN+rVV10 in our DFT code relaxed it, after a search with a learned potential. It's the lowest structure found in which the adsorbate stays whole, but the search also met a lower product of a reaction. In that functional it lies at -3.15 eV from the clean slab and the free adsorbate.", "series": ["Core levels after adsorption of compounds of W on bare C54-TiSi₂(001), changing the ligands", "Core levels after adsorption of the compounds MF6 on bare C54-TiSi₂(001), changing the central atom M", "Core levels after adsorption of WF6 on bare silicides and aluminides, changing the compound"], "slab": "The slab was cut from the bulk crystal, with 4 atomic layers. The lowest 2 are held at the bulk's places. Here its cell has 32 Ti, 64 Si, W and 6 F in all, on 1.57 nm², which makes 0.64 of the added species per nm². This four-layer slab takes a slight (2×1) distortion, which is calculated and not a measured one. The clean face is metastable, as a rearranged form of a slab of 96 atoms lies about 1.1 eV lower in r²SCAN+rVV10.", "definition": "A binding energy is the energy that takes one electron out of that atom's core shell, with the other electrons relaxed and the nuclei held, as in the main line of an X-ray photoelectron spectrum (XPS). It counts from the Fermi level. For a shift from a gas, the clean face's work function is added. A shift is this line less the other, so that a positive one is a higher binding energy. Its initial-state part is the change in the depth of the shell's Kohn–Sham level without a hole, and its final-state part is the rest, which is negative where the hole is better screened. Satellites, multiplets and vibrations are left out.", "method": "Plane-wave PAW DFT in VASP 6.6.1, in r²SCAN, RPBE and PBEsol, all on that one structure, with a cutoff of 450 eV, real-space projectors, Gaussian smearing of 0.15 eV, a Γ-centred 3×3 mesh, and the Coulomb kernel cut off across the vacuum. The PAW files are Ti_sv, Si_GW, W_sv_GW and F. Each energy is the difference of two self-consistent total energies, with and without the hole (ΔSCF). The hole is spherical and has no spin, and the rest of the core is frozen. The runs have no spin. The electron goes to the Fermi level. Our own classical correction, for a charge and its mirror image with the calculated dipole, takes out the repulsion of the hole's periodic images. Charges are Bader's, from critic2, and count the hole's own. They're only a rough guide to a shift, since a hole makes its atom's basin swell, and the border between two atoms of one element moves easily. So a species' gain of Bader electrons overstates what the hole draws from the slab, most of all where its atom is bonded to the surface. A bond here is a distance within about 0.4 Å of the sum of two covalent radii.", "scale": "The calculation gives only differences, so each functional is made to match one measured line of each element, which no shift depends on: W 4f7/2 at 31.4 eV from the Fermi level in tungsten (as given by the X-Ray Data Booklet); F 1s at 694.31 eV in HF gas (as given by Beach, 1985); Ti 2p3/2 at 453.8 eV from the Fermi level in titanium (as given by the X-Ray Data Booklet); Si 2p3/2 at 107.1 eV in SiH4 gas (our estimate from the 107.3 eV that Ozaki et al., 2016 give for Si 2p, which we take for the doublet's centre).", "known_errors": "Our lab check was on faces of metals, clean and with atoms or small molecules. r²SCAN missed 19 measured shifts of the substrate's own top atoms by 0.07 eV on average, or 20% of their mean size (RPBE by 0.06 eV and PBEsol by 0.06 eV), and by 0.1 at most, and had the right sign in 15 of the 15 of 0.2 eV or more. It missed 34 binding energies by 0.20 eV on average, or 0.05% (RPBE by 0.26 eV and PBEsol by 0.27 eV), and by 0.7 at most. In a change of those from one species or surface to another it missed by 0.29 eV, or 23% of the changes' mean size. That met our own marks. It had no case like this one, with such a species on this sort of substrate, so these values' errors may be larger. A transition metal's own line in a compound is less sure: r²SCAN missed 6 measured shifts of Ti, Cr, Fe and Co between gases by 0.45 eV on average, or 18% (HSE06 by 0.30 eV). The scale of W and Ti is set in a metallic crystal, and carries over to other materials less well. On such scales r²SCAN's binding energies of gases were off from measurements by -0.1 to +0.1 eV for Sn, -1.2 to -0.3 eV for Ti, -1.1 to -0.3 eV for Cr, +0.3 to +0.4 eV for Fe and +0.2 to +0.9 eV for Co (at most 0.3%), and no other element was tested. A distance between such a line and another element's has that error too, and shifts between like compounds should be surer. On the molecules by which we chose the PAW files, r²SCAN's shifts differed on average from those of all-electron PySCF, whose whole core relaxes, by 0.07 eV for W (1%; 4 molecules; 0.03 eV in the final-state part alone), 0.03 eV for F (3%; 8 molecules; 0.01 eV in the final-state part alone), 0.09 eV for Ti (3%; 3 molecules; 0.10 eV in the final-state part alone) and 0.18 eV for Si (7%; 6 molecules; 0.11 eV in the final-state part alone). In tests on Al, Cu or Ru, a line moved by 0.02 eV on average and 0.07 at most with the holes twice as far apart, at the same coverage (6 holes, in PBEsol); by 0.01 eV on average and 0.02 at most with a finer k-mesh (6 holes, in PBEsol); by 0.04 eV on average and 0.14 at most with a cutoff of 600 eV and exact projectors (6 holes, in r²SCAN). At the top of a tall species the holes' distance moved one by 0.11 eV. No thicker slab of a metal was tested. No shift of a surface species from a free molecule was checked against measurements, and such a one also has the error of the face's vacuum level. The lines are for this coverage, and include the field of the species in the other cells. In three PBEsol tests outside metals, a quarter of the coverage moved a line by 0.14 to 0.37 eV, or 14 to 27% of the species' change to the vacuum level. A line also depends on its structure: bonds 0.02 Å shorter moved one molecule's Hf 4f by 0.22 eV.", "substrate": {"about": "Its own lines are of a hole in a supercell of 108 atoms of the bulk crystal, at the slab's calculated lattice. The scales' crystals have lattices of their own, so even a pure metal's line can differ a little from the one that sets its scale.", "binding_energy_eV": {"Ti 2p3/2": {"r²SCAN": 453.35, "RPBE": 453.39, "PBEsol": 453.36}, "Si 2p3/2": {"r²SCAN": 98.97, "RPBE": 99.08, "PBEsol": 99.16}}, "clean_face's_work_function_eV": {"r²SCAN": 3.76, "RPBE": 3.66, "PBEsol": 3.84}, "work_function_with_the_species_in_r²SCAN_eV": 5.16}, "lines": [{"line": "W 4f7/2", "atom": "W1", "which_is": "W in WF6, bonded to 6 F, and to 2 Si and Ti of the surface", "atoms_like_it_with_itself": 1, "bond_lengths_ang": {"F": [1.9, 1.95, 1.95, 2.11, 2.12, 2.15], "surface Si": [2.55, 2.55], "surface Ti": [2.75]}, "height_over_the_clean_face's_outermost_heavy_atom_ang": 2.0, "binding_energy_eV": {"r²SCAN": 33.27, "RPBE": 33.21, "PBEsol": 33.19}, "shifts": [{"from": "free WF6's W bonded to 6 F", "eV": {"r²SCAN": -8.84, "RPBE": -8.31, "PBEsol": -8.15}, "initial-state_part_in_r²SCAN_eV": -4.81, "final-state_part_in_r²SCAN_eV": -4.03}], "in_r²SCAN": {"bader_charge_without_and_with_the_hole_e": [2.21, 1.77], "species'_gain_of_bader_electrons_with_the_hole": 1.22, "correction_for_the_hole's_images_already_included_eV": 0.0}}, {"line": "F 1s", "atom": "F2", "which_is": "F in WF6, bonded to W, and to Ti of the surface", "atoms_like_it_with_itself": 2, "bond_lengths_ang": {"W": [2.12], "surface Ti": [2.05]}, "height_over_the_clean_face's_outermost_heavy_atom_ang": 1.9, "binding_energy_eV": {"r²SCAN": 684.0, "RPBE": 683.98, "PBEsol": 684.15}, "shifts": [{"from": "free WF6's F bonded to W", "eV": {"r²SCAN": -5.64, "RPBE": -5.5, "PBEsol": -5.35}, "initial-state_part_in_r²SCAN_eV": -2.88, "final-state_part_in_r²SCAN_eV": -2.76}], "in_r²SCAN": {"bader_charge_without_and_with_the_hole_e": [-0.7, -0.04], "species'_gain_of_bader_electrons_with_the_hole": 0.56, "correction_for_the_hole's_images_already_included_eV": -0.01}}, {"line": "F 1s", "atom": "F3", "which_is": "F in WF6, bonded to W, and to Ti of the surface", "atoms_like_it_with_itself": 1, "bond_lengths_ang": {"W": [2.15], "surface Ti": [1.94]}, "height_over_the_clean_face's_outermost_heavy_atom_ang": 2.0, "binding_energy_eV": {"r²SCAN": 684.56, "RPBE": 684.51, "PBEsol": 684.65}, "shifts": [{"from": "free WF6's F bonded to W", "eV": {"r²SCAN": -5.07, "RPBE": -4.97, "PBEsol": -4.85}, "initial-state_part_in_r²SCAN_eV": -2.39, "final-state_part_in_r²SCAN_eV": -2.68}], "in_r²SCAN": {"bader_charge_without_and_with_the_hole_e": [-0.7, -0.03], "species'_gain_of_bader_electrons_with_the_hole": 0.56, "correction_for_the_hole's_images_already_included_eV": -0.01}}, {"line": "F 1s", "atom": "F4", "which_is": "F in WF6, bonded to W", "atoms_like_it_with_itself": 1, "bond_lengths_ang": {"W": [1.9]}, "height_over_the_clean_face's_outermost_heavy_atom_ang": 3.8, "binding_energy_eV": {"r²SCAN": 682.81, "RPBE": 682.93, "PBEsol": 683.02}, "shifts": [{"from": "free WF6's F bonded to W", "eV": {"r²SCAN": -6.82, "RPBE": -6.55, "PBEsol": -6.48}, "initial-state_part_in_r²SCAN_eV": -4.37, "final-state_part_in_r²SCAN_eV": -2.45}], "in_r²SCAN": {"bader_charge_without_and_with_the_hole_e": [-0.63, 0.02], "species'_gain_of_bader_electrons_with_the_hole": 0.84, "correction_for_the_hole's_images_already_included_eV": -0.08}}, {"line": "F 1s", "atom": "F5", "which_is": "F in WF6, bonded to W", "atoms_like_it_with_itself": 2, "bond_lengths_ang": {"W": [1.95]}, "height_over_the_clean_face's_outermost_heavy_atom_ang": 2.4, "binding_energy_eV": {"r²SCAN": 683.41, "RPBE": 683.46, "PBEsol": 683.59}, "shifts": [{"from": "free WF6's F bonded to W", "eV": {"r²SCAN": -6.22, "RPBE": -6.02, "PBEsol": -5.91}, "initial-state_part_in_r²SCAN_eV": -3.59, "final-state_part_in_r²SCAN_eV": -2.63}], "in_r²SCAN": {"bader_charge_without_and_with_the_hole_e": [-0.67, -0.01], "species'_gain_of_bader_electrons_with_the_hole": 0.64, "range_of_the_like_atoms'_initial-state_shifts_from_this_one_eV": [0.0, 0.06], "correction_for_the_hole's_images_already_included_eV": -0.02}}, {"line": "Ti 2p3/2", "atom": "Ti6", "which_is": "surface Ti bonded to 8 Si, and to 2 F and W of the species", "atoms_like_it_with_itself": 1, "bond_lengths_ang": {"Si": "2.64 to 2.96", "species F": [2.05, 2.09], "species W": [2.75]}, "height_over_the_clean_face's_outermost_heavy_atom_ang": 0.2, "binding_energy_eV": {"r²SCAN": 454.39, "RPBE": 454.36, "PBEsol": 454.34}, "shifts": [{"from": "the substrate's own line", "eV": {"r²SCAN": 1.04, "RPBE": 0.97, "PBEsol": 0.98}, "initial-state_part_in_r²SCAN_eV": 1.38, "final-state_part_in_r²SCAN_eV": -0.34}], "in_r²SCAN": {"bader_charge_without_and_with_the_hole_e": [1.51, 1.12], "correction_for_the_hole's_images_already_included_eV": 0.0}}, {"line": "Si 2p3/2", "atom": "Si7", "which_is": "surface Si bonded to 2 Si and 4 Ti, and to W of the species", "atoms_like_it_with_itself": 2, "bond_lengths_ang": {"Si": [2.41, 2.57], "Ti": [2.51, 2.57, 2.78, 2.81], "species W": [2.55]}, "height_over_the_clean_face's_outermost_heavy_atom_ang": -0.2, "binding_energy_eV": {"r²SCAN": 98.95, "RPBE": 99.06, "PBEsol": 99.15}, "shifts": [{"from": "the substrate's own line", "eV": {"r²SCAN": -0.02, "RPBE": -0.02, "PBEsol": 0.0}, "initial-state_part_in_r²SCAN_eV": 0.0, "final-state_part_in_r²SCAN_eV": -0.02}], "in_r²SCAN": {"bader_charge_without_and_with_the_hole_e": [-0.4, -1.06], "correction_for_the_hole's_images_already_included_eV": 0.0}}, {"line": "Ti 2p3/2", "atom": "Ti8", "which_is": "surface Ti bonded to 8 Si, and to F of the species", "atoms_like_it_with_itself": 1, "bond_lengths_ang": {"Si": "2.57 to 2.94", "species F": [1.94]}, "height_over_the_clean_face's_outermost_heavy_atom_ang": 0.1, "binding_energy_eV": {"r²SCAN": 454.29, "RPBE": 454.25, "PBEsol": 454.22}, "shifts": [{"from": "the substrate's own line", "eV": {"r²SCAN": 0.94, "RPBE": 0.86, "PBEsol": 0.86}, "initial-state_part_in_r²SCAN_eV": 1.23, "final-state_part_in_r²SCAN_eV": -0.29}], "in_r²SCAN": {"bader_charge_without_and_with_the_hole_e": [1.44, 1.04], "correction_for_the_hole's_images_already_included_eV": 0.0}}], "agreement_of_the_functionals": {"shifts_whose_sign_they_agree_on": 7, "shifts_whose_sign_they_disagree_on": 0, "other_shifts_within_0.1_eV_of_zero_in_one_or_more": 1, "their_mean_span": "0.25 eV, or 6% of the shifts' mean size"}, "clean_face's_top_atoms'_binding_energies_in_r²SCAN_eV": ["Si bonded to 2 Si and 4 Ti, 0.1 Å deep: 99.04", "Ti bonded to 8 Si, 0.1 Å deep: 453.74", "Ti bonded to 10 Si, 2.2 Å deep: 453.35", "Ti bonded to 10 Si, 2.1 Å deep: 453.68", "Si bonded to 2 Si and 5 Ti, 2.2 Å deep: 99.11"], "structure": {"about": "In Å, with z along the outward normal. The atoms with lines are numbered, and the rest of the species and the slab's nearest atoms follow.", "cell_ang": [[12.547, 0.0, 0.0], [-1.763, 12.492, 0.0], [0.0, 0.0, 21.0]], "atoms": ["W1 0.00 0.00 0.00", "F2 -1.38 -1.61 -0.04", "F3 0.36 2.12 0.05", "F4 -0.05 -0.35 1.87", "F5 1.89 0.24 0.40", "Ti6 -0.41 -2.03 -1.81", "Si7 1.38 0.07 -2.14", "Ti8 0.42 2.43 -1.87", "F 0.86 -1.93 -0.14", "F -1.72 0.84 0.39", "Si 0.89 1.27 -4.16", "Ti 1.83 -1.38 -4.14", "Si -1.37 0.41 -2.11", "Si 3.24 1.84 -2.09", "Si -0.88 -0.85 -4.13", "Si 2.41 -2.79 -2.11", "Si -0.39 4.99 -2.05", "Si 0.00 3.82 -4.15", "Si 0.45 -4.60 -2.04", "Si 0.00 -3.41 -4.12", "Ti 4.11 -0.60 -2.08", "Si -3.25 -1.39 -2.12", "Si -2.39 3.17 -2.10", "Si 2.18 4.78 -2.08", "Si -2.16 -4.40 -2.09", "Si 3.59 0.72 -4.20", "Ti -1.81 1.79 -4.16", "Ti 2.72 3.33 -4.13", "Ti -2.71 -2.92 -4.11", "Ti -4.10 1.02 -2.08"]}, "run_times": ["the ground state of a slab in VASP, in PBEsol and then RPBE and then r²SCAN (103 atoms): 2,568 s on 16 vCPUs (AMD EPYC).", "a core hole of a slab in VASP, in PBEsol and then RPBE and then r²SCAN, 8 runs (103 atoms): 2,947 to 6,875 s each on 16 vCPUs (AMD EPYC)."]}